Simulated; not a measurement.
{"formula": "Ba4SrAu2", "space_group": "Ima2", "property": "relaxed structure and formation energy", "method": {"name": "r²SCAN", "program": "dft", "known_error": "On alloys and other crystals with few anions or none in our tests, it missed measured formation enthalpies by 0.05 eV per atom and volumes by 1.5% on average. Its competing phases and elements may have used any of our builds. Put on one zero, their energies agreed within 0.13 meV per atom in nine of ten, but about one magnetic run in fifty ended in another state."}, "notes": ["A learned potential took the relaxation's first steps, and DFT finished it. No distortion of lower symmetry was looked for, except any that an order of spins or orbitals brings, so the crystal may be unstable against one.", "The values with spin–orbit coupling rest on a further run, with no atom moved and the spins started along c. All the others leave it out.", "The hull is built from a list of measured and predicted phases of these elements, in the same method. Most of those were relaxed by a learned potential and then loosely by DFT, which in a few left the potential's cell as it was.", "In our tests the cohesive energies of 22 transition metals missed by 0.4 eV per atom on average, and a compound carries its elements' errors in proportion.", "The states at the Fermi level are averaged over about 0.1 eV.", "A label such as Ba1 counts that element's sites, in the structure's order.", "The formation energy is relative to bcc Ba, fcc Sr (ferromagnetic in r²SCAN, unlike the real metal; the moments lower that metal by about 8 meV per Sr atom) and fcc Au.", "Our list of phases has no other structure of this formula, so none was compared.", "r²SCAN can give a metal moments that are too large, or that the real one lacks, and can choose the wrong order."], "caution": "Some of these results are doubtful; see the notes after them.", "values": {"formation_energy_eV_per_atom": -0.439, "energy_above_hull_meV_per_atom": 58, "cohesive_energy_eV_per_atom": 2.84, "band_gap_eV": 0.0, "states_at_fermi_level_per_eV_per_atom": 0.8, "unenhanced_sommerfeld_coefficient_mJ_per_K2_per_mol_of_atoms": 1.89, "density_g_per_cm3": 5.02, "volume_Å3_per_atom": 48.72, "magnetic_order": "ferromagnetic", "kind_of_order_is_decided_in_this_method": false, "net_moment_μB_per_formula_unit": 0.47, "formation_energy_with_spin_orbit_eV_per_atom": -0.438, "band_gap_with_spin_orbit_eV": 0.0, "states_at_fermi_level_with_spin_orbit_per_eV_per_atom": 0.75, "dimensions_of_bonding": 3, "is_polar": true, "nearest_neighbours_Å": {"Ba–Au": 3.21, "Sr–Au": 3.21}, "neighbours": {"Ba1": "2 Au at 3.26 Å (85° apart)", "Ba2": "4 Au (1 at 3.37, 1 at 3.38 and 2 at 3.43 Å)", "Ba3": "2 Au at 3.21 Å (73° apart)", "Sr": "2 Au at 3.21 Å (86° apart)", "Au1": "2 Sr at 3.21 Å and 4 Ba (2 at 3.26 and 2 at 3.43 Å)", "Au2": "6 Ba (4 at 3.21, 1 at 3.37 and 1 at 3.38 Å)"}, "shortest_distances_of_other_pairs_Å": {"Au–Au": 3.83}, "lowest_mixture_of_other_formulas": [{"formula": "Ba3Au", "space_group": "P6_322", "share_of_atoms": 0.762, "formation_energy_eV_per_atom": -0.436, "structure_is_from": "our own calculations"}, {"formula": "Sr3Au2", "space_group": "R-3", "share_of_atoms": 0.238, "formation_energy_eV_per_atom": -0.693, "structure_is_from": "the Materials Project"}], "energy_above_that_mixture_meV_per_atom": 58}, "structure": {"cell": {"a": 8.807, "b": 20.243, "c": 7.651}, "sites": [["Ba", "4b", 0.25, 0.0042, 0.0174], ["Ba", "4b", 0.25, 0.113, 0.5], ["Ba", "8c", 0.0105, 0.6922, 0.5235], ["Sr", "4b", 0.25, 0.5965, 1], ["Au", "4a", 0, 0, 0.3311], ["Au", "4b", 0.25, 0.2455, 0.7658]], "relaxed_in": "r²SCAN", "before_relaxation": {"source": "a calculated one from the Alexandria database", "space_group": "Ima2", "cell": {"a": 8.961, "b": 19.806, "c": 7.684}, "sites": [["Ba", "4b", 0.25, 0.0045, 0], ["Ba", "4b", 0.25, 0.1121, 0.4937], ["Ba", "8c", 0.0091, 0.6892, 0.528], ["Sr", "4b", 0.25, 0.5991, 0.9913], ["Au", "4a", 0, 0, 0.3138], ["Au", "4b", 0.25, 0.2431, 0.7678]]}}, "notes_on_the_results": {"notes": ["A rougher run with slight opposed spins ended close enough in energy to parallel spins that those may not be the lowest, so the kind of order isn't decided."]}, "run_times": {"relaxation_and_ground_state": ["The learned potential PET-MAD, first guess at the structure, which DFT may not use (14 atoms): 19 s on 4 vCPUs (AMD EPYC).", "r²SCAN single point, 2 runs (14 atoms): 39 s (48 k-points, light settings) and 85 s (16 k-points, spin-polarised) on 4 vCPUs (Intel Xeon).", "r²SCAN single point, 7 runs (spin-polarised, light settings): from 51 s (14 atoms, 48 k-points) to 11 min (28 atoms, 36 k-points) on 16 vCPUs (Intel Xeon), summing to 25 min.", "r²SCAN relaxation, 4 runs (14 atoms): from 37 s (147 k-points, 2 steps) to 4.2 min (64 k-points, spin-polarised, 6 steps) on 16 vCPUs, summing to 7.0 min.", "r²SCAN single point with band energies (14 atoms, 144 k-points, bands at 78 k-points, spin-polarised): 4.3 min on 16 vCPUs (Intel Xeon).", "r²SCAN single point with density of states (14 atoms, 32 k-points, 256-point k-mesh for the density of states, spin-polarised): 2.1 min on 16 vCPUs (Intel Xeon).", "r²SCAN+SOC single point with density of states (14 atoms, 32 k-points, 256-point k-mesh for the density of states): 6.7 min on 16 vCPUs (Intel Xeon).", "Together these used 12 vCPU-hours."]}}